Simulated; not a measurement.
{"material": "amorphous SiO₂/largely crystalline HfO₂ with an oxide layer of 50% Sc and 50% Zr", "family": "dipole layers between amorphous silica and largely crystalline hafnia", "design": {"dopant": "Sc", "codopant": "Zr", "share": 50}, "added_cations_1e14_per_cm2": {"Sc": 3.63, "Zr": 3.63}, "method": "Learned potentials made this structure. NEP89 quenched the two films, and PET-MAD relaxed them, and then, with every mass set to 25 u, melted the middle of the stack at 5000 K, held it at 3200 K for 4.5 ps, cooled it to 1400 K in 9 ps and then to 100 K, and relaxed it. r²SCAN at 500 eV (PAW, Γ point, dipole correction) then relaxed it for up to 12 steps, towards 0.12 eV/Å. Atoms tagged 0 stayed where the potentials put them, and those tagged 2 moved as one body. The undoped stacks' and crystalline oxides' values were calculated beforehand in the DFT code, with the same PAW files. A threshold shift is the vacuum step of a blank, which is the same stack with a layer of HfO₂, less this stack's.", "check_against_measurements": "This method missed its check: for six elements, differences between mean shifts were 0.32 V off, where 0.25 was allowed and predicting no change gives 0.44. That supports a large change's direction, and not its size. The other quantities are unchecked. Measured with Sc alone, in other stacks: −0.05 V for a whole film of its oxide, with fixed charge taken out (Adachi et al., ECS Transactions 11(4), 157, 2007). No measured shift was compared for Zr.", "limits": "There is no silicon channel, gate metal or fixed charge, and the layer was put at the interface by hand. The potentials have no explicit long-range electrostatics. PET-MAD's energies favour large dipoles more than r²SCAN's do, so it probably exaggerates differences between layers. The slab's free faces can set its gap. The melt's height is fixed by an assumed volume for each oxide, which the added thickness mostly repeats.", "note": "This is one small glass. Its step scatters from glass to glass by 0.6 to 1.2 V, depending on the layer, so only the mean of many is a prediction. A state's shares are as the DFT code divides it among the atoms, and another division would give other shares.", "zero_of_the_shifts": "The blank only adds HfO₂ to HfO₂, which should shift nothing, yet its vacuum step lies 0.26 ± 0.05 V from that of the stack with no layer, for an unknown cause. So the zero of these shifts is unsure by about that much, and those from the blank were mostly more negative than the measured ones. This layer's mean shift is negative from the blank and positive from the stack with no layer, so the calculation doesn't show which way it moves a threshold.", "threshold_shift_of_all_cells_V": {"mean": -0.01, "standard_error": 0.059, "cells": 127, "mean_from_the_stack_with_no_layer": 0.251}, "r2SCAN": {"vacuum_step_hafnia_less_silica_eV": -2.085, "slab_gap_eV": 3.258, "highest_filled_state_shares": {"Si": 0.02, "O": 0.96, "Hf": 0.0, "Sc": 0.02, "Zr": 0.0}, "lowest_empty_state_shares": {"Si": 0.0, "O": 0.51, "Hf": 0.49, "Sc": 0.0, "Zr": 0.0}, "threshold_shift_V": 0.924, "largest_force_left_eV_per_angstrom": 0.12, "dopants": {"Sc": {"effective_coordination_number": 4.54, "oxygen_bond_angstrom": 2.04, "share_of_its_oxygens_on_Si": 0.38, "share_of_its_oxygens_on_Hf": 0.5}, "Zr": {"effective_coordination_number": 5.46, "oxygen_bond_angstrom": 2.084, "share_of_its_oxygens_on_Si": 0.38, "share_of_its_oxygens_on_Hf": 0.57}}, "Si_O_Si_bridges": 39, "oxygens_on_one_Si": 18, "O_O_bonds": 0}, "structure_from_the_learned_potentials": {"cell_angstrom": [10.5, 10.5, 29.0], "elements": "Si Si O O Si O Si O Si Si O O O O O O Si O O Si O O Si O O O O O Si O O O O Si O O Si Si O O Si O Si Si O O Si Si O O O O O O Si O O O O O O O Si O O Si O Si Si O O Si O O O O O O Hf O Hf O O O Hf O O O O O O O Hf O O Hf O O O Hf O Hf Hf Hf Hf O Hf O Hf Hf O Hf O O O O O Hf O O Hf Hf O O Hf Hf O O O O O O O O O Hf Hf O O O Hf O Hf Hf O Sc O O Zr O O Zr O O O O Sc Zr Zr O O O Sc Sc O O", "tags": "0101000011100001110111100100111111100110000111000101011000111001111011102221111221112111112212221111212212212112212121122121211112111222112111121111111111111111111111", "positions_angstrom": [[4.026, 0.804, 5.985], [9.275, 3.878, 10.453], [7.85, 9.579, 5.139], [7.959, 6.87, 9.422], [6.425, 9.243, 5.896], [7.815, 1.216, 8.352], [9.622, 6.257, 5.814], [5.628, 2.714, 8.632], [5.538, 0.906, 11.594], [3.029, 2.278, 10.602], [2.536, 7.897, 10.82], [0.784, 2.546, 5.294], [5.471, 4.987, 5.345], [0.204, 5.222, 5.114], [9.85, 6.064, 7.433], [5.422, 7.692, 9.303], [7.04, 2.253, 9.292], [8.233, 2.6, 13.354], [6.724, 6.075, 7.406], [6.442, 6.513, 8.935], [10.494, 4.522, 9.636], [3.662, 3.67, 10.033], [3.353, 1.295, 16.322], [9.876, 7.841, 5.467], [8.093, 5.905, 5.304], [1.818, 9.522, 8.955], [2.8, 4.302, 5.233], [1.184, 4.244, 7.306], [8.732, 7.992, 10.295], [6.733, 1.649, 10.762], [1.425, 6.6, 8.766], [2.064, 1.727, 9.407], [10.168, 2.617, 16.653], [4.764, 4.059, 8.923], [5.74, 5.169, 9.579], [3.598, 0.368, 7.518], [8.024, 10.09, 8.262], [1.423, 8.036, 9.64], [2.308, 2.53, 11.981], [4.524, 2.376, 5.829], [1.084, 0.961, 5.597], [5.212, 10.276, 5.512], [9.383, 9.387, 5.708], [8.456, 6.01, 12.506], [9.929, 2.754, 11.406], [4.156, 1.086, 10.743], [1.238, 4.073, 5.695], [2.177, 0.593, 8.307], [4.113, 4.438, 7.486], [0.414, 7.096, 15.645], [6.049, 7.687, 5.498], [5.756, 9.815, 11.736], [2.629, 0.649, 5.116], [8.209, 9.449, 9.753], [10.21, 3.782, 15.481], [6.734, 9.429, 7.499], [9.28, 9.691, 7.314], [1.032, 0.646, 7.185], [0.224, 3.277, 13.993], [3.132, 2.351, 15.194], [10.346, 8.013, 10.209], [10.432, 10.447, 5.016], [4.257, 4.004, 5.928], [5.268, 7.417, 12.416], [8.469, 4.967, 11.297], [9.766, 2.353, 12.971], [7.194, 5.409, 13.398], [0.467, 5.274, 8.326], [9.87, 9.966, 13.802], [8.184, 7.546, 11.842], [10.374, 0.894, 13.241], [6.55, 6.152, 5.812], [5.514, 9.872, 23.173], [7.98, 8.452, 21.83], [2.964, 9.995, 23.286], [2.963, 7.748, 14.368], [7.483, 0.273, 19.666], [4.838, 3.191, 18.994], [6.368, 3.305, 13.53], [10.487, 10.023, 23.329], [9.816, 1.449, 22.976], [2.728, 4.862, 17.748], [0.321, 8.297, 21.339], [7.75, 6.42, 19.842], [9.583, 4.786, 22.843], [2.303, 6.631, 19.578], [4.575, 4.233, 13.277], [5.281, 6.693, 15.254], [10.124, 2.948, 19.371], [0.129, 4.953, 21.132], [3.076, 6.653, 23.214], [8.004, 4.6, 21.659], [3.739, 1.496, 19.297], [0.579, 3.112, 23.122], [8.449, 6.478, 23.304], [6.736, 10.057, 21.603], [4.699, 10.278, 19.343], [7.724, 8.858, 17.669], [5.34, 5.084, 21.169], [1.344, 6.454, 17.369], [5.544, 1.396, 21.367], [3.785, 8.347, 19.283], [4.219, 8.335, 22.724], [1.909, 3.108, 21.597], [8.792, 1.499, 18.673], [2.732, 8.362, 21.31], [1.62, 10.058, 21.68], [0.18, 8.17, 17.863], [4.271, 1.149, 22.977], [1.291, 9.831, 17.632], [8.298, 6.462, 17.107], [9.641, 8.127, 22.881], [0.389, 6.538, 23.185], [4.854, 6.596, 19.115], [2.809, 4.9, 21.369], [0.343, 1.229, 21.343], [5.796, 1.839, 23.984], [3.778, 4.985, 19.451], [10.246, 0.337, 18.179], [8.666, 3.058, 23.685], [6.945, 6.427, 21.786], [9.077, 4.738, 19.595], [8.055, 0.968, 22.255], [2.361, 3.119, 19.654], [4.338, 5.036, 22.878], [7.209, 5.685, 15.518], [7.372, 1.439, 17.254], [2.748, 8.033, 17.432], [5.387, 8.367, 20.995], [3.495, 3.113, 23.047], [2.168, 9.964, 19.436], [7.73, 3.45, 18.821], [9.888, 6.039, 13.185], [5.567, 6.865, 23.16], [2.749, 1.244, 21.455], [1.702, 6.562, 21.615], [6.225, 3.158, 17.44], [5.556, 9.51, 14.846], [6.027, 4.391, 23.664], [6.212, 5.224, 17.373], [9.159, 8.219, 16.388], [2.898, 10.239, 16.139], [6.713, 7.049, 18.232], [6.856, 2.906, 22.745], [2.275, 5.484, 13.335], [2.624, 3.515, 13.6], [5.484, 1.623, 13.022], [0.287, 8.812, 13.148], [1.03, 7.064, 13.735], [2.345, 1.598, 17.663], [5.25, 8.521, 17.667], [6.701, 8.73, 13.429], [8.152, 3.403, 9.404], [8.291, 9.89, 13.411], [1.002, 4.602, 16.085], [4.775, 1.384, 17.196], [4.487, 8.348, 10.858], [4.194, 8.413, 15.757], [1.094, 3.4, 17.902], [10.018, 9.806, 15.451], [7.882, 7.593, 14.835], [8.82, 4.523, 15.433], [6.33, 10.302, 17.978], [4.208, 6.189, 13.55], [0.046, 5.286, 18.401], [6.286, 3.605, 15.454]]}, "structure_after_r2SCAN": {"cell_angstrom": [10.5, 10.5, 29.0], "elements": "Si Si O O Si O Si O Si Si O O O O O O Si O O Si O O Si O O O O O Si O O O O Si O O Si Si O O Si O Si Si O O Si Si O O O O O O Si O O O O O O O Si O O Si O Si Si O O Si O O O O O O Hf O Hf O O O Hf O O O O O O O Hf O O Hf O O O Hf O Hf Hf Hf Hf O Hf O Hf Hf O Hf O O O O O Hf O O Hf Hf O O Hf Hf O O O O O O O O O Hf Hf O O O Hf O Hf Hf O Sc O O Zr O O Zr O O O O Sc Zr Zr O O O Sc Sc O O", "tags": "0101000011100001110111100100111111100110000111000101011000111001111011102221111221112111112212221111212212212112212121122121211112111222112111121111111111111111111111", "positions_angstrom": [[4.026, 0.804, 5.985], [9.217, 3.985, 10.473], [7.85, 9.579, 5.139], [7.951, 6.915, 9.414], [6.425, 9.243, 5.896], [7.815, 1.216, 8.352], [9.622, 6.257, 5.814], [5.628, 2.714, 8.632], [5.506, 1.057, 11.619], [2.978, 2.359, 10.589], [2.515, 7.934, 10.845], [0.784, 2.546, 5.294], [5.471, 4.987, 5.345], [0.204, 5.222, 5.114], [9.85, 6.064, 7.433], [5.423, 7.717, 9.329], [7.047, 2.266, 9.284], [8.126, 2.845, 13.449], [6.724, 6.075, 7.406], [6.437, 6.534, 8.93], [10.464, 4.56, 9.648], [3.643, 3.724, 10.008], [3.246, 1.668, 16.355], [9.876, 7.841, 5.467], [8.093, 5.905, 5.304], [1.825, 9.529, 8.97], [2.8, 4.302, 5.233], [1.184, 4.244, 7.306], [8.71, 8.039, 10.292], [6.731, 1.696, 10.764], [1.412, 6.606, 8.79], [2.051, 1.743, 9.396], [10.022, 2.967, 16.794], [4.774, 4.068, 8.912], [5.742, 5.186, 9.57], [3.598, 0.368, 7.518], [8.024, 10.09, 8.262], [1.405, 8.043, 9.653], [2.235, 2.686, 11.948], [4.524, 2.376, 5.829], [1.084, 0.961, 5.597], [5.212, 10.276, 5.512], [9.383, 9.387, 5.708], [8.382, 6.152, 12.511], [9.852, 2.923, 11.501], [4.114, 1.191, 10.786], [1.238, 4.073, 5.695], [2.177, 0.593, 8.307], [4.113, 4.438, 7.486], [0.263, 7.383, 15.684], [6.049, 7.687, 5.498], [5.696, 9.96, 11.774], [2.629, 0.649, 5.116], [8.2, 9.494, 9.763], [10.094, 4.07, 15.555], [6.734, 9.429, 7.499], [9.28, 9.691, 7.314], [1.032, 0.646, 7.185], [0.112, 3.495, 14.097], [3.045, 2.681, 15.187], [10.329, 8.031, 10.238], [10.432, 10.447, 5.016], [4.257, 4.004, 5.928], [5.16, 7.601, 12.443], [8.422, 5.094, 11.315], [9.653, 2.577, 13.065], [7.109, 5.627, 13.427], [0.467, 5.274, 8.326], [9.739, 10.187, 13.815], [8.117, 7.669, 11.835], [10.266, 1.121, 13.317], [6.55, 6.152, 5.812], [5.458, 10.326, 23.222], [7.923, 8.907, 21.879], [2.908, 10.45, 23.335], [2.811, 7.964, 14.492], [7.425, 0.703, 19.691], [4.719, 3.586, 19.036], [6.253, 3.556, 13.581], [10.431, 10.477, 23.378], [9.759, 1.903, 23.025], [2.634, 5.276, 17.793], [0.263, 8.749, 21.394], [7.65, 6.855, 19.884], [9.526, 5.24, 22.892], [2.247, 7.062, 19.639], [4.469, 4.488, 13.29], [5.199, 7.033, 15.263], [10.022, 3.38, 19.46], [0.056, 5.419, 21.178], [3.019, 7.107, 23.262], [7.947, 5.055, 21.708], [3.61, 1.887, 19.319], [0.523, 3.566, 23.171], [8.392, 6.933, 23.353], [6.679, 10.511, 21.652], [4.633, 10.708, 19.402], [7.616, 9.209, 17.68], [5.285, 5.513, 21.224], [1.254, 6.839, 17.382], [5.487, 1.851, 21.416], [3.7, 8.771, 19.31], [4.162, 8.789, 22.773], [1.852, 3.562, 21.646], [8.729, 1.943, 18.654], [2.675, 8.816, 21.359], [1.564, 10.513, 21.728], [0.084, 8.536, 17.888], [4.214, 1.603, 23.026], [1.183, 10.204, 17.662], [8.185, 6.768, 17.18], [9.584, 8.582, 22.93], [0.332, 6.993, 23.234], [4.774, 7.026, 19.188], [2.753, 5.354, 21.418], [0.296, 1.691, 21.404], [5.74, 2.293, 24.034], [3.701, 5.409, 19.485], [10.159, 0.713, 18.245], [8.61, 3.513, 23.734], [6.888, 6.881, 21.835], [8.98, 5.173, 19.623], [7.998, 1.423, 22.304], [2.264, 3.548, 19.7], [4.282, 5.49, 22.927], [7.102, 5.989, 15.56], [7.262, 1.83, 17.29], [2.645, 8.416, 17.482], [5.332, 8.816, 21.053], [3.439, 3.567, 23.096], [2.095, 10.41, 19.459], [7.649, 3.89, 18.814], [9.787, 6.214, 13.246], [5.511, 7.319, 23.209], [2.692, 1.698, 21.504], [1.646, 7.017, 21.664], [6.107, 3.543, 17.487], [5.433, 9.785, 14.796], [5.971, 4.846, 23.713], [6.052, 5.604, 17.409], [9.049, 8.515, 16.427], [2.8, 10.608, 16.193], [6.607, 7.433, 18.263], [6.8, 3.36, 22.794], [2.151, 5.711, 13.361], [2.535, 3.742, 13.53], [5.442, 1.856, 13.008], [0.179, 9.036, 13.186], [0.901, 7.28, 13.769], [2.241, 2.023, 17.68], [5.136, 8.929, 17.694], [6.586, 8.906, 13.439], [8.126, 3.448, 9.428], [8.176, 10.078, 13.391], [0.888, 4.902, 16.145], [4.663, 1.764, 17.229], [4.446, 8.47, 10.814], [4.093, 8.744, 15.775], [0.995, 3.811, 17.98], [9.87, 10.089, 15.47], [7.798, 7.854, 14.886], [8.711, 4.822, 15.507], [6.261, 10.697, 18.026], [4.07, 6.435, 13.601], [-0.028, 5.702, 18.457], [6.151, 3.932, 15.499]]}, "run_times": ["melt and quench of 2 cells with the learned potential PET-MAD, 64 runs (166 atoms): 2,042 to 5,586 s each on 4 vCPUs (AMD EPYC, Intel Xeon).", "r²SCAN relaxation, 128 runs (166 atoms): 121 to 901 s each on 16 vCPUs (AMD EPYC, Intel Xeon).", "HSE06 single point, 4 runs (166 atoms): 577 to 1,641 s each on 16 vCPUs (AMD EPYC, Intel Xeon)."]}